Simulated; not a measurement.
{"formula": "Hf4ZnC2Bi", "space_group": "P-6m2", "property": "optical response and colour of a metal", "method": {"name": "r²SCAN", "program": "dft", "known_error": "In our tests on 21 metals, its reflectance near 633 nm missed the measured one by 4 percentage points in the median, but by 19 to 28 in copper, TiN and AuAl₂, and in an earlier test by 38 in VN."}, "notes": ["The spectrum is that of independent particles, without local fields or spin–orbit coupling. The free electrons' damping isn't calculated, but taken as 0.1 eV. The transitions between bands are smeared by 0.1 eV, and their lifetimes, which would smooth peaks and dips, are left out.", "A reflectance is a flat surface's at normal incidence, and the colour is that of its mirror reflection in daylight. They and ε are means over polarisations. The film is free-standing and has that mean ε, and the sunlight is AM1.5G. The sphere is far smaller than the wavelength, and a value for a range is a mean over photon energy. The dip is the lowest clear local minimum from 390 to 750 nm, and its place is only rough.", "The lowest plasmon is taken as the first energy at which ε₁ rises through zero with an ε₂ under 2, or under 5 if that zero is sharp. The strongest peak of energy loss can lie far higher. Over 8 eV ε₁ often grazes zero, so the plasmon can be many eV wide, and another zero could have counted. Its energy hasn't been tested against measurement."], "structure": {"cell": {"a": 3.342, "c": 14.214}, "sites": [["Hf", "2g", 0, 0, 0.3283], ["Hf", "2h", "1/3", "2/3", 0.1571], ["Zn", "1a", 0, 0, 0], ["C", "2i", "2/3", "1/3", 0.2442], ["Bi", "1d", "1/3", "2/3", 0.5]], "relaxed_in": "r²SCAN", "starting_structure": "a calculated one from the Open Quantum Materials Database"}, "values": {"unscreened_plasma_energy_of_free_electrons_eV": 4.26, "least_unscreened_plasma_energy_over_polarisations_eV": 2.2, "polarisation_of_plasmon_and_onset": "across c", "lowest_plasmon_eV": 17.74, "interband_onset_eV": null, "reflectance_percent": {"450 nm": 40, "550 nm": 54, "633 nm": 59, "650 nm": 61}, "permittivity_at_633_nm": {"ε1": -6.9, "ε2": 16}, "dip_in_reflectance": {"wavelength_nm": 400, "reflectance_percent": 37}, "interband_ε2": {"0.5 eV": 78, "0.75 eV": 39, "1 eV": 37, "1.25 eV": 32, "1.5 eV": 25, "2 eV": 15, "3 eV": 9.5, "5 eV": 11}, "plasmonic_quality_−ε1/ε2_at_633_nm": 0.42, "colour_CIELAB": {"L*": 78, "a*": 0, "b*": 14, "C*": 14}, "sunlight_absorbed_by_an_opaque_piece_percent": 41, "daylight_through_a_10_nm_film_percent": 33, "width_of_hyperbolic_range_eV": 0.0, "absorption_of_a_small_sphere_in_water_um2_per_um3": {"400 to 700 nm": 20, "700 to 1350 nm": 4.9}, "mean_interband_ε2_from_800_to_2500_nm": 38}, "ground_state": {"method": "r²SCAN", "program": "dft", "energy_above_hull_meV_per_atom": 74, "magnetic_order": "none"}, "notes_on_the_results": {"notes": ["The free electrons' plasma energy is 4.26 eV (5.0 across c and 2.2 along c). The plasmon is given for light polarised across c, where the crystal conducts best. That polarisation's ε₁ first rises through zero at 2.80 eV, but with an ε₂ of 8.6 that is too damped to count as a plasmon. The lowest zero that is sharp, or has little loss, is the plasmon at 17.74 eV.", "Up to 8 eV, the mean ε₂ of the transitions between bands has a local peak of 11 at 4.5 eV. For light polarised across c, the ε₂ of the transitions between bands is already over 1 at 0.3 eV, the lowest energy that is looked at, so no onset is given. A clear window, in which it stays under 1 just above the plasmon, is looked for only where the plasmon lies under 5 eV.", "At 633 nm, by axis, ε is −9.5 + 18i across c and −1.6 + 12i along c. Depending on the polarisation, it reflects 64% across c and 48% along c, a contrast of 16 points.", "The absorption of a small sphere of it in water has no strong, clear peak between 0.5 and 5 eV, but rises to 45 μm² per μm³ by 5 eV. The sphere's plasmon needs ε₁ near −3.5 and a small ε₂.", "From 2.02 eV to 2.79 eV, ε₁ is negative for one polarisation and positive for another, and that is the widest of several such stretches. But to count as hyperbolic it has to be larger in size than ε₂ in both, and no such range is 0.05 eV wide. Within that stretch it comes nearest at 2.58 eV, where ε is −2.6 + 8.9i across c and 3.0 + 11i along c."]}, "run_times": {"this_property": ["r²SCAN single point with independent-particle optics (8 atoms, 507 k-points, 133 bands, k·p interpolation between the k-points): 93 s on 4 vCPUs (AMD EPYC)."]}}